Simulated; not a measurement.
{"material": "amorphous As₂₂Te₇₈", "nominal_atomic_percent": {"As": 22.0, "Te": 78.0}, "how_its_cells_were_made": "A learned potential (a NEP) cooled 6 melts of about 100 atoms (starting temperature 1200 K) at 0.7 K/ps, under 0.3 GPa, and another, PET-MAD, annealed them. VASP, in r²SCAN+rVV10 without spin, then relaxed each glass's atoms and volume at 0 K. The melts were cooled under a load, which was chosen to bring six trial glasses near their measured densities. So fast a quench leaves more disorder than a real glass has, and the composition may really crystallise or unmix.", "cell": "Number 3 of 6. One cell's values scatter about the glass's.", "atoms_in_the_cell": {"As": 22, "Te": 78}, "structure": {"method": "A learned potential's quench, last relaxed in r²SCAN+rVV10 by our DFT code.", "cubic_cell_side_angstrom": 15.094, "positions_angstrom": {"As": [[1.13, 4.72, 1.71], [8.21, 12.12, 14.79], [6.53, 7.0, 11.77], [4.42, 10.25, 0.51], [12.83, 10.89, 3.41], [10.59, 14.23, 3.91], [7.77, 3.91, 1.56], [7.5, 5.87, 3.06], [8.8, 5.06, 14.66], [10.02, 2.59, 10.37], [14.53, 4.14, 5.39], [10.76, 10.35, 6.37], [7.82, 3.46, 12.97], [8.17, 9.6, 14.84], [8.0, 0.99, 8.37], [11.51, 3.94, 7.7], [5.82, 9.45, 2.51], [1.47, 9.23, 2.65], [10.7, 10.42, 2.23], [12.49, 4.64, 12.44], [11.11, 8.74, 8.23], [3.39, 11.01, 5.64]], "Te": [[7.27, 14.59, 11.58], [14.55, 2.72, 2.3], [0.83, 11.04, 4.85], [0.79, 0.69, 0.92], [0.98, 10.91, 13.67], [10.48, 9.36, 13.58], [6.07, 2.21, 9.75], [12.77, 8.73, 4.93], [3.0, 9.36, 11.69], [5.62, 12.59, 0.04], [5.13, 5.27, 6.67], [9.7, 12.17, 8.46], [6.63, 12.05, 6.97], [2.92, 14.5, 7.21], [12.19, 6.85, 10.87], [9.68, 6.98, 2.15], [1.54, 5.82, 5.57], [7.16, 0.02, 3.77], [4.18, 7.12, 10.47], [6.67, 4.91, 9.04], [10.9, 5.39, 4.03], [13.21, 13.88, 12.3], [13.69, 10.65, 12.21], [11.91, 14.4, 1.66], [14.51, 8.53, 10.5], [14.95, 2.13, 7.01], [9.51, 5.12, 11.02], [14.61, 6.53, 2.99], [5.99, 2.96, 5.33], [2.74, 9.88, 7.93], [11.48, 4.65, 14.92], [0.3, 13.58, 7.86], [4.89, 2.8, 1.03], [7.13, 7.83, 8.08], [11.33, 11.68, 15.06], [2.61, 7.49, 0.59], [5.87, 7.07, 1.39], [4.74, 13.45, 10.73], [2.11, 3.51, 8.41], [0.06, 9.24, 6.87], [10.2, 1.31, 12.68], [1.14, 7.91, 13.34], [14.21, 10.09, 1.28], [5.82, 11.24, 9.63], [8.75, 12.33, 12.18], [10.86, 14.54, 7.47], [14.53, 13.69, 2.4], [2.54, 2.82, 14.52], [2.53, 11.57, 1.88], [4.67, 13.81, 3.2], [6.13, 14.74, 6.93], [6.22, 9.35, 13.04], [8.72, 0.38, 1.42], [0.37, 5.42, 9.5], [12.12, 10.98, 9.34], [0.88, 14.08, 12.16], [1.46, 12.21, 9.89], [9.05, 12.08, 3.41], [12.53, 13.47, 5.52], [1.99, 5.33, 11.95], [3.71, 1.57, 12.18], [12.12, 2.23, 5.82], [6.24, 1.39, 14.09], [5.75, 5.09, 13.37], [12.56, 2.6, 9.72], [1.34, 1.48, 10.51], [8.53, 2.67, 6.39], [9.82, 2.8, 2.75], [13.07, 7.5, 0.82], [4.04, 8.73, 4.35], [14.82, 4.76, 13.72], [8.83, 9.14, 5.06], [13.43, 5.77, 7.19], [8.97, 9.04, 9.77], [2.86, 0.3, 4.6], [9.11, 6.62, 6.29], [3.02, 4.52, 3.63], [12.84, 1.37, 13.47]]}}, "density": {"method": "The volume that VASP's r²SCAN+rVV10 gave after the learned potential's quench.", "known_error": "It was about 4% under the measured density in 32 chalcogenide glasses and films.", "g_per_cm3": 5.6}, "thermal_conductivity": {"method": "Calculated by the harmonic theory of Allen and Feldman, in r²SCAN+rVV10 without spin, by our plane-wave PAW DFT code. That relaxed the cell's atoms again at its volume, to 0.003 eV/Å, and found its force constants by perturbation theory, at 300 eV and Γ. They were interpolated to 4×4×4 wavevectors. The long-ranged forces of the Born charges are left out in this cell, and the levels there are smeared by 0.05 eV. A mode's diffusivity sums its couplings to the others by the heat flux, and we gave that sum's delta function a Gaussian's standard deviation of 0.27 meV, which is four spacings of the lower half of the modes. The modes have Bose–Einstein statistics, and the structure is frozen at every temperature. Anharmonicity, the long free paths of sound waves, any electrons' heat and a film's interfaces are left out.", "known_error": "It usually reads low, and it failed its check on changes. For about 35 chalcogenide glasses and films at room temperature, it gave a median of about 0.75 of the measured value, and 0.6 to 1.15 for eight in ten. Most bulk selenides read about 0.7, as did Ge₂Sb₂Te₅, the best-measured film, while one laboratory's films and two Te-rich glasses mostly read high. It followed the changes among bulk Ge–Ga–Se glasses, but among like tellurides it did worse than assuming none. Other temperatures are unchecked, and many such glasses soften or crystallise below 600 K.", "at_300_k_w_per_m_k": 0.131, "along_x_y_and_z_at_300_k_w_per_m_k": [0.136, 0.13, 0.128], "by_temperature_w_per_m_k": {"100 K": 0.124, "150 K": 0.128, "200 K": 0.13, "250 K": 0.131, "300 K": 0.131, "400 K": 0.132, "500 K": 0.132, "600 K": 0.132}, "notes_on_the_results": {"cautions": ["Its response to a field was very uneven, or off by over 10% by the program's estimate, so it was run again without the field."]}}, "run_times": ["r²SCAN+rVV10 relaxation, perturbation theory with a field and Allen–Feldman sums in our DFT code (100 atoms): 3,237 s on 16 vCPUs (AMD EPYC).", "r²SCAN+rVV10 relaxation, perturbation theory and Allen–Feldman sums in our DFT code (100 atoms): 2,942 s on 16 vCPUs (AMD EPYC)."]}